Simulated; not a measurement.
{"formula": "Li3RhH6", "space_group": "Pnma", "property": "electronic permittivity and Born charges", "method": {"name": "HSE06 perturbation theory, with the ions held, on the structure from r²SCAN", "program": "dft", "known_error": "In our tests of HSE06 on 19 crystals without moments, the electronic permittivity was typically 2% from the measured one, and at worst 35% too low."}, "notes": ["The indices and the reflectance, at normal incidence, hold well below the gap and above the vibrations, and the polarisability is by Clausius and Mossotti's relation. A single permittivity is a mean over directions, and the single index and the reflectance follow from the mean electronic permittivity. The principal indices are listed lowest first, and the birefringence is their spread.", "Tensors have x along a and y in the plane of a and b, and a Born tensor is that of the atom at its site's listed position, with a row for each direction of the field. An element's sites are numbered in the structure's order.", "The remaining notes are on the crystal's structure and ground state.", "The gap in r²SCAN is typically 20 to 30% too narrow, by our tests."], "caution": "Some of these results are doubtful; see the notes after them.", "values": {"electronic_permittivity": 3.86, "refractive_index": 1.97, "principal_refractive_indices": [1.917, 1.97, 2.01], "birefringence": 0.092, "reflectance_below_the_gap": 0.106, "electronic_polarisability_Å3_per_formula_unit": 9.84, "electronic_permittivity_tensor": [[3.88, 0, 0], [0, 4.04, 0], [0, 0, 3.68]], "born_charges_e": [{"site": "Li1", "mean": 1.12, "tensor": [[1.38, 0, -0.03], [0, 0.83, 0], [0.06, 0, 1.14]]}, {"site": "Li2", "mean": 1.01, "tensor": [[0.6, 0, 0.08], [0, 1.27, 0], [0.22, 0, 1.15]]}, {"site": "Li3", "mean": 1.06, "tensor": [[1.11, 0, 0.05], [0, 1.14, 0], [0.1, 0, 0.93]]}, {"site": "Rh", "mean": -1.03, "tensor": [[-0.95, 0, -0.02], [0, -0.94, 0], [-0.09, 0, -1.19]]}, {"site": "H1", "mean": -0.34, "tensor": [[-0.34, 0, 0.57], [0, 0.03, 0], [0.45, 0, -0.72]]}, {"site": "H2", "mean": -0.35, "tensor": [[-0.3, 0, 0.59], [0, 0.1, 0], [0.53, 0, -0.85]]}, {"site": "H3", "mean": -0.34, "tensor": [[-0.33, -0.42, -0.25], [-0.48, -0.58, -0.34], [-0.22, -0.22, -0.11]]}, {"site": "H4", "mean": -0.39, "tensor": [[-0.42, -0.47, 0.27], [-0.62, -0.64, 0.38], [0.24, 0.28, -0.12]]}]}, "structure": {"cell": {"a": 8.43, "b": 4.729, "c": 8.467}, "sites": [["Li", "4c", 0.0427, 0.25, 0.1299], ["Li", "4c", 0.2236, 0.25, 0.7479], ["Li", "4c", 0.3995, 0.25, 0.0229], ["Rh", "4c", 0.2258, 0.25, 0.3967], ["H", "4c", 0.1171, 0.25, 0.5578], ["H", "4c", 0.3286, 0.25, 0.2345], ["H", "8d", 0.106, 0.0079, 0.3244], ["H", "8d", 0.1546, 0.5037, 0.9665]], "relaxed_in": "r²SCAN", "starting_structure": "a calculated one from the Materials Project"}, "ground_state": {"method": "r²SCAN", "program": "dft", "energy_above_hull_meV_per_atom": 0, "magnetic_order": "none"}, "notes_on_the_results": {"notes": ["Those differ slightly, which adds to the error of any difference between the runs, and can by itself fail a check.", "The field's k-mesh was a little too coarse. So HSE06's response is corrected by two thirds of the change that r²SCAN shows from that mesh to a converged one, since HSE06's electronic permittivity changed by about that share in our tests. Uncorrected, the mean electronic permittivity is 3.82.", "The structure's stability wasn't tested in HSE06. In r²SCAN a vibration at Γ is imaginary, at 194i cm⁻¹."]}, "run_times": {"this_property": ["HSE06 single point (40 atoms, 12 k-points): 11 s on 16 vCPUs (AMD EPYC).", "HSE06 DFPT permittivity and Born charges with their ground state (40 atoms, 12 k-points): 9.0 min on 16 vCPUs (AMD EPYC).", "r²SCAN DFPT permittivity and Born charges with their ground state (40 atoms, 12 k-points): 30 s on 16 vCPUs (AMD EPYC).", "r²SCAN DFPT permittivity and Born charges with their ground state (40 atoms, 24 k-points, further k-points of its own for the field's response): 32 s on 16 vCPUs (AMD EPYC).", "Together these used 2.7 vCPU-hours."]}}